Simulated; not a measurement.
{"film": "amorphous Ga–Sn–Zn oxide (Ga:Sn:Zn = 1:2:4)", "defect": "an oxygen vacancy", "series": "Oxygen vacancies in amorphous Ga–Sn–Zn oxide (Ga:Sn:Zn = 1:2:4), from site to site", "method": "Plane-wave PAW DFT in our DFT code, at the one k-point (¼, ¼, ¼) and at the film's own fixed lattice. r²SCAN found the structures, with the middle of a smooth cutoff at 330 eV in the searches and then at 540 eV. HSE06, DD-PBE0 and HISS are single points at those structures, at 510 eV. DD-PBE0 has 1/ε∞ = 0.275 of exact exchange, by the film's calculated ε∞, and HISS is a double range-separated hybrid. An even number of electrons was relaxed without spin, and then tested for a lower magnetic state in r²SCAN, but in the hybrids only at saddles with a narrow gap. \"HSE06, relaxed\" is no single point, but has each structure converged again in HSE06. At each charge DFT relaxed starting structures about the site, and for a full shell that stayed there a learned potential proposed more. The lowest form at the site was taken, which needn't be the lowest in the cell. Where hops were searched, it then settled, step by step, into any lower minimum that it reaches with its electrons kept, either over less than 0.2 eV or, if that minimum is no hop away, by a way no higher than its lowest hop. Values are for the settled form unless they say otherwise. A vacancy lies at that O site of the perfect film which is left over when all O are matched to those by the least movement, so it can move while trapped electrons stay on some of the same metals. An ionised one often settles at another site, and its main level then includes that move. Annealing, which wasn't done, would let an ionised one find lower sites and the glass close up further about it, and so raise its levels. Where no other start held two electrons, some moved metals or an O by 1 to 3 Å to make room for them, and how fast such a form arises is unknown. A formation energy has the Fermi level at the conduction edge, counts O from ½O₂ and H from ½H₂ at rest, and has Kumagai and Oba's correction for a charge's images. A level (q/q′) is the Fermi level at which those charges tie. Levels are counted from the same method's conduction edge in the perfect cell, with its atoms at rest, so a negative one is in the gap and a positive one in the band. That edge is at Γ, from a 2×2×2 mesh. Electrons that spread over more than a quarter of the atoms are the band's, and give no value. Atoms' shares and charges, lengths and harmonic wavenumbers are r²SCAN's. A free energy adds the ideal gas and three modes for each atom that comes or goes, and no other change in the film's vibrations or edges. To see whether the glass itself had relaxed, each full shell's form was undone, with any missing O put back in the best of up to 25 holes. A form one hop away wasn't, and may include such a gain. It's the end of one of the lowest few hops, and others may end lower. A metal counts as bonded to O and to H within 2.35 and 2.2 Å for Ga, 2.6 and 2.35 Å for Sn and 2.5 and 2.25 Å for Zn. A bond to O is broken or made if it passes that by 0.15 Å on both sides. Coordinates are in Å from the O, the vacant site, the H or the middle of two H.", "film's_making": "The film is modelled by 6 cubic and periodic cells of 165 atoms, with no surface and no hydrogen of their own. They're fully oxidised (Ga at +3, Sn at +4, Zn at +2), so no cation dopes them, and they have no carriers. A learned potential cooled each from a melt, at 30 K/ps from 1,900 to 700 K, at no pressure. Its cations began mixed at random, and cells so small can't show whether they would separate. r²SCAN relaxed the cells to zero pressure, though a cube keeps a shear stress, mostly of 1 to 2 GPa, and aged them: it put a vacancy (neutral, and +2) or a proton at each O, or a hydride beside each metal atom, relaxed, undid that and relaxed again, and kept forms that were over 0.04 eV lower with no O–O or metal–metal bond. A wider search can still find lower ones. A sputtered or ALD film isn't made so, and its structure may differ.", "known_errors": "A random sample of defects was repeated, across some tens of amorphous oxides of In or Sn with various other cations. At the same structures, 34 r²SCAN levels differed in VASP by 0.03 eV, and 70 formation energies by 0.05 (root mean squares; 2 and 4% of the gap). From each method's conduction edge, 136 levels lay on average 0.53 eV higher in r²SCAN than in the RPA with G₀W₀'s edge, and 0.38 higher in HSE06 (20 and 14% of G₀W₀'s gap). DD-PBE0's and HISS's differed from the RPA's by 2 and 4% of it (root mean squares), though their gaps are 19 and 23% wider. None of those was a one-electron level, or that of a hydroxyl's own search. The following tests are of the same methods in amorphous In–Ga–Zn oxides, and not in this film. At 34 sites r²SCAN's search was repeated with twice the effort and another seed. Of their 60 forms, 49 kept their energy within 0.05 eV. Seven came out lower, by up to 0.4 eV (about 30% of r²SCAN's gap), and four higher, by up to 0.75. Forms in five compositions were relaxed again in cells eight times as large, in r²SCAN at the lower cutoff and with no new search. Some bare vacancies then gave their electrons to the band, and fell by 0.4 to 1.5 eV (30% of r²SCAN's gap or more), so the small cell can hold forms that a film wouldn't. They were all three neutral ones whose filled level lay within 0.3 eV of the conduction edge, three of 13 from there to 0.7, and seven of nine at +1 within 0.6, but none of 13 deeper forms. With electrons kept at the defect, 39 levels moved by 0.05 eV (root mean square; 4% of that gap), and 81 formation energies by 0.06, but 20 others, in which more than five atoms move over 0.5 Å, by 0.18 (15%). Where the ionised vacancy barely stays at its site, how far it settles depends on the search. ", "lab_check": "Nothing that this method gives for defects in this film has been checked against measurements. Against six measured amorphous oxides with Sn or Mg, HSE06's gaps were on average 31% too narrow, and HISS's and DD-PBE0's 12 and 15% off (root mean squares). What follows is of the same method in oxides of In, Ga and Zn alone. We found no measured thermodynamic level or formation energy of this defect in an amorphous film, so those and their trends with composition are unchecked. In crystalline ZnO, each method makes the vacancy deep, with no stable +1 charge, as is observed. Its filled level's depth there was 32% (1.0 eV) less than its absorption peak's energy in HSE06, which misses our bar of 0.8 eV, and 9 to 11% less in DD-PBE0 and HISS. With no bar set, 53 neutral vacancies' filled levels in amorphous InGaZnO₄ were compared with the mean optical depths of states in two sorts of transistor, which were put down to vacancies only by comparison with DFT. On average HSE06's were 17 and 31% too shallow, DD-PBE0's 36 and 13% too deep, and HISS's within 15%. HSE06's gap of amorphous InGaZnO₄ is 21% under measured ones, and DD-PBE0's and HISS's are 8 to 9% over.", "cell": {"atoms": "Ga10 Sn20 Zn40 O95", "side_Å": 12.71, "film's_density_g/cm³": 5.86}, "site": "cell 3, site 75 (GaSn2), an O that was chosen at random, apart from its cell's others", "that_O_in_the_perfect_film": {"its_metals_(and_how_many_O_each_has)": "Ga at 1.95 Å (5 O), Sn at 2.03 Å (5 O), Sn at 2.07 Å (6 O)", "Bader_charge_e": -1.32, "electron's_potential_energy_over_the_mean_at_O_eV": -0.06, "atoms_within_3.5_Å_xyz": "O 0.00 0.00 0.00; Ga -0.27 -1.51 -1.21; Sn 1.94 -0.40 0.46; Sn -0.15 2.06 -0.18; O 1.72 1.58 1.07; Zn -2.59 -0.15 0.07; O 1.49 -2.08 -0.55; O -1.98 1.56 -0.99; O -1.97 -1.89 -0.52; O -0.68 -0.52 -2.74; O 1.15 2.05 -1.75; O 1.77 -0.83 2.36; O -1.22 2.43 1.61; Zn 1.08 1.28 3.03"}, "cell's_gap_eV": {"r²SCAN": 1.36, "HSE06": 2.47, "DD-PBE0": 3.41, "HISS": 3.39, "HSE06, relaxed": 2.52}, "calculated_static_permittivity_in_the_correction": 13.1, "charges": [{"charge": "+2", "starting_structures": "26, of which 1 went to another place or bonding", "film's_change": {"furthest_move": "Sn by 1.39 Å", "move_over_0.5_Å": "3 Sn, 7 O and 6 Zn", "bonds_broken": "1 Ga–O, 2 Sn–O and 6 Zn–O", "bonds_made": "2 Sn–O and 5 Zn–O"}, "atoms_within_3.5_Å_xyz": "Ga -0.21 -1.50 -1.37; O 1.41 -1.83 -0.54; Sn 2.37 -0.66 0.75; O -1.78 -1.84 -0.50; O -0.50 -0.16 -2.56; O 2.03 1.28 1.04; O 1.23 -0.85 2.38; O 1.00 2.30 -1.73; O -1.21 2.69 1.07; Zn -3.10 -0.70 0.25; Zn 1.09 1.26 2.82; Sn -0.63 3.13 -0.92", "formation_energy_eV": {"r²SCAN": 3.53, "HSE06": 3.76, "DD-PBE0": 4.58, "HISS": 4.64, "HSE06, relaxed": 3.87}, "of_which_the_images'_correction_in_r²SCAN_eV": 0.29, "a_lower_form_one_hop_away": {"hop": "the vacancy moves", "barrier_in_r²SCAN_eV": 0.23, "formation_energy_eV": {"r²SCAN": 3.49, "HSE06": 3.74, "DD-PBE0": 4.58, "HISS": 4.72, "HSE06, relaxed": 3.83}}}, {"charge": "+1", "starting_structures": "5, of which 1 trapped their charge elsewhere in the film", "trapped_electrons": {"of_the_highest_filled_level": "Sn with 4 O has 26% (and gains 0.50 e), Ga with 4 O has 4% (and gains 0.10 e)", "closest_of_those_metals": "Sn–Ga at 3.01 Å, against 2.98 in the perfect film"}, "film's_change": {"furthest_move": "Zn by 0.71 Å", "move_over_0.5_Å": "2 Zn", "bonds_broken": "1 Ga–O and 2 Zn–O", "bonds_made": "2 Zn–O"}, "trapped_electrons'_Kohn–Sham_level_eV": {"r²SCAN": -0.62, "HSE06": -1.2, "DD-PBE0": -2.04, "HISS": -1.74, "HSE06, relaxed": -1.21}, "formation_energy_eV": {"r²SCAN": 3.82, "HSE06": 3.8, "DD-PBE0": 4.24, "HISS": 4.43, "HSE06, relaxed": 3.86}, "of_which_the_images'_correction_in_r²SCAN_eV": 0.11}, {"charge": "0", "starting_structures": "35, of which 2 gave electrons to the conduction band", "trapped_electrons": {"in_a_bond_or_lone_pair_whose_level_is_mixed_with_r²SCAN's_highest_valence_state,_or_lies_under_it": "Sn with 4 O (and gains 0.72 e), Ga with 3 O (and gains 0.51 e)", "closest_of_those_metals": "Sn–Ga at 2.60 Å, against 2.98 in the perfect film"}, "film's_change": {"furthest_move": "O by 1.17 Å", "move_over_0.5_Å": "1 O and 1 Sn", "bonds_broken": "1 Ga–O", "bonds_made": "2 Zn–O"}, "atoms_within_3.5_Å_xyz": "Ga -0.27 -1.34 -1.33; Sn 1.81 -0.85 0.16; Sn -0.09 2.19 -0.16; O 1.47 1.40 0.95; O -1.70 1.25 -0.89; O -1.88 -1.76 -0.50; Zn -2.81 -0.20 0.09; O 1.67 -0.96 2.15; O 1.11 2.08 -1.77; O -0.67 -0.44 -2.86; O -1.29 2.49 1.58; Zn 1.02 1.17 2.91", "trapped_electrons'_Kohn–Sham_level_eV": {"HSE06": -2.23, "DD-PBE0": -3.13, "HISS": -2.98, "HSE06, relaxed": -2.29}, "formation_energy_eV": {"r²SCAN": 2.82, "HSE06": 2.53, "DD-PBE0": 2.55, "HISS": 2.72, "HSE06, relaxed": 2.56}}], "level_(+2/0)_from_the_conduction_edge_eV": {"r²SCAN": -0.35, "HSE06": -0.61, "DD-PBE0": -1.02, "HISS": -0.96, "HSE06, relaxed": -0.66}, "that_level_with_the_lower_forms_one_hop_away_eV": {"r²SCAN": -0.33, "HSE06": -0.61, "DD-PBE0": -1.02, "HISS": -1.0, "HSE06, relaxed": -0.64}, "stable_charge_at_the_conduction_edge,_before_any_hop": {"r²SCAN": "0", "HSE06": "0", "DD-PBE0": "0", "HISS": "0", "HSE06, relaxed": "0"}, "those_methods_agree_on_it": true, "levels_with_every_charge_at_the_chosen_site_eV": {"(+2/+1)": {"r²SCAN": 0.29, "HSE06": 0.04, "DD-PBE0": -0.34, "HISS": -0.22, "HSE06, relaxed": -0.01}, "(+1/0)": {"r²SCAN": -1.0, "HSE06": -1.27, "DD-PBE0": -1.69, "HISS": -1.7, "HSE06, relaxed": -1.31}}, "correlation_energy_U_there,_the_second_electron's_level_less_the_first's_eV": {"r²SCAN": -1.29, "HSE06": -1.32, "DD-PBE0": -1.36, "HISS": -1.49, "HSE06, relaxed": -1.3}, "notes": ["HSE06's relaxation of the perfect film moved an atom by 0.6 Å, so its formation energies may include a change of the film's own."], "note_on_the_runs": "A run of rough relaxations has up to four, with the time of all and the steps of the longest.", "run_times": ["rough r²SCAN relaxations of a search, in our DFT code, 37 runs (164 to 165 atoms): 49 to 2,058 s each on 4 vCPUs (AMD EPYC, AMD EPYC 9755, Intel Xeon).", "relaxations with a learned potential, and not DFT, 2 runs (164 atoms): 7 to 10 s each on one shared H100.", "r²SCAN relaxation and single point, in our DFT code, 6 runs (164 to 165 atoms): 245 to 1,183 s each on 8 vCPUs (Intel Xeon).", "single points in HSE06, DD-PBE0, HISS, with the search for lower states, in our DFT code, 4 runs (164 to 165 atoms): 42 to 141 s each on one H100.", "HSE06 relaxation and single point, in our DFT code, 4 runs (164 to 165 atoms): 24 to 57 s each on one H100.", "the molecule O₂ in each method, in our DFT code (2 atoms): 256 s on 8 vCPUs (AMD EPYC).", "r²SCAN force constants by finite differences, in our DFT code (165 atoms): 209 s on 8 vCPUs (AMD EPYC).", "single points in r²SCAN, HSE06, DD-PBE0, HISS, with the search for lower states, in our DFT code (165 atoms): 139 s on one H100.", "single points in HSE06, with the search for lower states, in our DFT code (165 atoms): 37 s on one H100."]}